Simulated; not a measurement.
{"formula": "NaPb3", "space_group": "Pm-3m", "property": "surface energy and work function", "of": {"face": "(1 1 0)", "termination": "half a plane of Pb, with NaPb at 1.73 Å beneath it as cut"}, "method": {"name": "r²SCAN on a slab", "program": "dft", "known_error": "In our r²SCAN tests, work functions were 0.2 eV too low on average and up to 0.7 (37 faces of 16 crystals), and five elements' mean surface energies within 21% of measurement; compounds' are untested."}, "notes": ["The surface stress is rough: in our test on one face of a metal, it went from 0.8 to 1.9 N/m with the mesh and the thickness.", "The cut leaves half of one plane on each side, and a face that ends in a whole plane can have very different values.", "The cut breaks 17.7 Na–Pb (3.46 Å) and 17.7 Pb–Pb (3.46 Å) bonds per nm², for the two new faces together.", "The slab is bare and stoichiometric. A learned potential (PET-OMat) chose its cut and starting positions, from which r²SCAN relaxed it. A reconstruction may have been missed, and no other thickness was tried.", "The values leave out spin–orbit coupling."], "caution": "Some of these results are doubtful; see the notes after them.", "structure": {"cell": {"a": 4.895}, "sites": [["Na", "1a", 0, 0, 0], ["Pb", "3c", 0, 0.5, 0.5]], "relaxed_in": "r²SCAN", "starting_structure": "a measured one from the Crystallography Open Database", "slab": {"atoms": 40, "thickness_A": 17.3, "surface_cell": {"a": 6.92, "b": 9.79, "gamma": 90.0}}}, "values": {"surface_energy_J_per_m2": 0.35, "work_function_eV": 3.72, "tensile_surface_stress_averaged_over_directions_N_per_m": 0.4, "outer_atoms_move_out_from_slab_middle_A": {"Pb": -0.16}}, "ground_state": {"method": "r²SCAN", "program": "dft", "energy_above_hull_meV_per_atom": 0, "magnetic_order": "none"}, "notes_on_the_results": {"notes": ["The atoms of so soft a crystal can stay where the learned potential left them, with forces under the limit, so the outer atoms' moves are unsure.", "Another cut of this face gives 0.4 J/m², as the mean of its two sides.", "The remaining notes are on the crystal's structure and ground state.", "An estimate puts this formula's other structure higher. It rests on a stored DFT result in the DFT code's r²SCAN."]}, "run_times": {"this_property": ["The learned potential PET-OMat, first guess at the structure, which DFT may not use (4 atoms): 9 s on 4 vCPUs (AMD EPYC).", "The learned potential PET-OMat, screening and relaxations of candidate slabs, 3 runs (at most 112 atoms): from 27 s (1 face) to 1.8 min (9 faces) on 16 vCPUs (AMD EPYC), summing to 2.7 min.", "r²SCAN relaxation in a fixed cell, 5 runs (cell with vacuum): from 11 s (12 atoms, 64 k-points, 5 steps) to 38 s (20 atoms, 48 k-points, 5 steps) on 16 vCPUs (AMD EPYC), summing to 1.9 min.", "r²SCAN single point, 4 runs (cell with vacuum): from 13 s (24 atoms, 64 k-points) to 34 s (40 atoms, 48 k-points) on 16 vCPUs (AMD EPYC), summing to 1.7 min.", "r²SCAN single point, 6 runs: from 23 s (4 atoms, 2,016 k-points) to 80 s (8 atoms, 912 k-points) on 4 vCPUs (Intel Xeon), summing to 4.6 min.", "Together these used 2.0 vCPU-hours.", "These runs were for 5 cuts of its faces together."]}}